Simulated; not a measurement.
{"material": "amorphous Zn₅₆Ga₂₉Zr₁₅ oxide", "nominal_atomic_percent": {"Ga": 12.64, "O": 56.43, "Zn": 24.4, "Zr": 6.54}, "how_its_cells_were_made": "The learned potential PET-MAD-S 1.6 cooled 6 melts of about 101 atoms (starting temperature 2900 to 3400 K) at 65 to 74 K/ps, with its pressure corrected to DFT's, to 45% of their starting temperature, and then to 300 K in a few ps. VASP, in r²SCAN+rVV10 without spin, then relaxed each glass's atoms and volume at 0 K. Springs kept the hot anions from pairing. So fast a quench leaves more disorder than a real glass has, and the composition may really crystallise or unmix.", "cell": "Number 4 of 6. One cell's values scatter about the glass's.", "atoms_in_the_cell": {"Ga": 12, "O": 56, "Zn": 24, "Zr": 7}, "structure": {"method": "A learned potential's quench, last relaxed in r²SCAN+rVV10 by our DFT code.", "cubic_cell_side_angstrom": 10.641, "positions_angstrom": {"Ga": [[8.5, 6.61, 8.38], [1.98, 2.85, 0.03], [8.96, 9.06, 10.16], [0.3, 5.48, 6.61], [5.97, 7.43, 6.99], [0.1, 8.7, 4.74], [3.83, 0.5, 0.6], [1.91, 5.6, 1.25], [4.83, 6.1, 0.03], [6.45, 9.81, 8.93], [1.44, 2.92, 7.63], [10.1, 5.64, 3.46]], "O": [[0.97, 2.19, 9.28], [10.36, 9.76, 8.92], [9.15, 3.3, 0.48], [2.92, 6.45, 4.05], [9.94, 10.13, 0.86], [1.08, 1.81, 1.3], [4.42, 6.5, 6.52], [1.31, 7.14, 0.45], [5.57, 1.08, 4.88], [0.74, 4.82, 2.41], [10.09, 4.81, 5.07], [2.18, 8.89, 2.33], [7.93, 8.31, 8.77], [8.52, 5.12, 2.55], [10.57, 10.04, 3.36], [1.76, 9.34, 5.28], [8.86, 1.64, 8.95], [4.53, 10.45, 2.13], [10.2, 2.27, 3.63], [2.67, 1.19, 4.22], [7.47, 9.7, 3.55], [10.26, 3.78, 7.34], [4.22, 8.9, 4.82], [6.3, 5.89, 4.33], [8.6, 1.05, 6.08], [4.85, 10.61, 9.78], [6.57, 8.77, 5.9], [6.03, 3.61, 7.12], [0.81, 7.08, 5.77], [9.24, 7.5, 0.58], [4.76, 5.16, 9.08], [5.28, 8.46, 8.34], [3.68, 2.32, 0.39], [3.73, 5.3, 1.48], [2.17, 7.77, 8.05], [2.39, 10.24, 10.41], [1.98, 4.8, 7.27], [3.33, 2.64, 7.71], [10.33, 6.53, 8.12], [0.69, 1.6, 6.49], [9.71, 9.16, 6.19], [10.26, 7.46, 3.34], [6.19, 0.49, 7.6], [1.68, 4.62, 10.32], [8.3, 5.04, 9.31], [5.39, 3.46, 2.87], [7.51, 10.27, 10.38], [5.31, 7.35, 2.58], [7.79, 3.26, 4.97], [4.04, 4.1, 5.13], [4.06, 7.74, 10.56], [7.62, 1.53, 2.16], [3.41, 10.35, 7.37], [6.29, 2.72, 10.19], [7.33, 6.21, 7.04], [6.39, 5.45, 0.76]], "Zn": [[4.23, 2.36, 4.29], [5.18, 3.48, 0.96], [8.09, 9.88, 5.44], [8.54, 5.49, 0.55], [6.14, 0.46, 3.08], [7.04, 4.82, 5.75], [1.39, 6.3, 9.23], [0.6, 0.43, 10.25], [4.48, 1.26, 8.31], [9.67, 0.43, 7.61], [6.77, 1.91, 6.28], [2.15, 0.43, 6.06], [5.07, 10.19, 6.11], [1.05, 1.05, 3.15], [3.11, 10.0, 3.65], [6.98, 6.32, 2.46], [3.92, 8.37, 1.74], [0.26, 8.4, 7.57], [6.55, 4.23, 8.95], [10.39, 3.17, 1.9], [6.03, 8.34, 4.07], [9.67, 3.43, 9.17], [8.9, 0.05, 2.63], [7.4, 3.32, 3.07]], "Zr": [[4.12, 4.48, 7.16], [4.5, 5.39, 3.55], [9.72, 2.7, 5.48], [0.31, 8.48, 1.68], [2.83, 7.57, 5.67], [7.86, 1.68, 0.02], [3.39, 9.04, 9.05]]}}, "density": {"method": "The volume that VASP's r²SCAN+rVV10 gave after the learned potential's quench.", "known_error": "It was 4% from the measured density (root mean square) in 45 oxide glasses and dense films.", "g_per_cm3": 5.43}, "thermal_conductivity": {"method": "Calculated by the harmonic theory of Allen and Feldman, in r²SCAN+rVV10 without spin, by our plane-wave PAW DFT code. That relaxed the cell's atoms again at its volume, to 0.003 eV/Å, and found its force constants by perturbation theory, at 500 eV and Γ. They were interpolated to 4×4×4 wavevectors, with the long-ranged forces of the Born charges. A mode's diffusivity sums its couplings to the others by the heat flux, and we gave that sum's delta function a Gaussian's standard deviation of 1 meV, which is four spacings of the lower half of the modes. The modes have Bose–Einstein statistics, and the structure is frozen at every temperature. Anharmonicity, the long free paths of sound waves, any electrons' heat and a film's interfaces are left out.", "known_error": "It usually reads low, and it failed its check on films. For about 55 bulk oxide glasses at room temperature, it gave a median 0.8 of the measured value, and 0.65 to 1.1 for eight in ten. About a quarter of those were measured as diffusivities, which we multiplied by our own heat capacities. For 19 oxide and nitride films the median was 0.8 too, but that range was 0.5 to 1.6, and it predicted the changes between one laboratory's films no better than assuming none. In–Zn and In–Ga–Zn oxides read 0.45 to 0.75, and no oxide of Hf or Zr could be checked. Other temperatures are nearly unchecked, and the cold values can be much lower still, as Si₃N₄'s was at 100 K.", "at_300_k_w_per_m_k": 0.93, "along_x_y_and_z_at_300_k_w_per_m_k": [0.893, 0.92, 0.977], "by_temperature_w_per_m_k": {"100 K": 0.514, "150 K": 0.686, "200 K": 0.8, "250 K": 0.877, "300 K": 0.93, "400 K": 0.995, "500 K": 1.03, "600 K": 1.05}}, "dielectric_response": {"method": "Perturbation theory in r²SCAN+rVV10 by our DFT code, on a shifted 2×2×2 mesh, with the ions' part from the harmonic modes at Γ. One soft mode can dominate that part in a cell.", "known_error": "These weren't themselves checked against measurements. In 356 oxide cells both constants were a median 2% above those of a method in VASP, whose static constant erred by about 25% against measured oxides. That one was 1.6 to 1.8 times too high for five of nine films with much La or Zr, and only 0.4 to 0.6 of the four highest measured constants, those of Nb₂O₅, SrTa₂O₆, LaLuO₃ and a bismuth borate.", "electronic_dielectric_constant": 4.0, "static_dielectric_constant": 13.6, "mean_born_charges_e": {"Ga": 2.95, "O": -2.17, "Zn": 2.16, "Zr": 4.86}}, "run_times": ["r²SCAN+rVV10 relaxation, perturbation theory with a field and Allen–Feldman sums in our DFT code (99 atoms): 596 s on 16 vCPUs (AMD EPYC)."]}